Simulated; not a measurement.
{"formula": "VRh", "space_group": "Cmmm", "property": "orbital make-up of the electronic states", "method": {"name": "r²SCAN, with Löwdin's projections of the states", "program": "our DFT code", "known_error": "In our tests on 61 crystals, our DFT code and VASP agreed within 0.05 eV on a centre and 1 point on a share nine times in ten, but another choice of orbitals often changes a share by 10 to 60% of itself, and typically moves a centre by 0.1 eV, or by 0.3 for an early metal's d and 0.7 for a metal's p."}, "notes": ["Our DFT code projects the states on free atoms' orbitals, made orthogonal by Löwdin's method, and our own script averages over energy, so counts and shares are approximate.", "A shell's centre is the mean energy of the middle 80% of its filled states, over all its element's atoms, and its marks are the means around their 10% and 90% points. Its count includes its share of the bonds, so a formally empty shell has one too.", "Energies are from the Fermi level, and states are counted down to −12 eV, or −17 for V 3d. A shell may have gaps between its marks, so its centre is a mean and needn't be a level. Weight in a distant band can pull a mark far out, and the centre too.", "Densities of states are of both spins, and are converged to about 5%, except beside narrow peaks and in dips. Those at the Fermi level are averaged over about 0.1 eV, so beside a steep edge they take in its tail.", "The rest of the states lies in shells that aren't named, such as most elements' outer s, or in no orbital, as between the atoms. Most metals' empty p shells aren't projected on, so their neighbours' counts and shares take in part of that weight."], "caution": "The crystal's structure or ground state is in some doubt; see the notes after the results.", "values": {"filled_shells": {"V 3d": {"electrons_per_atom": 3.8, "centre_eV": -2.07, "lower_mark_eV": -4.7, "upper_mark_eV": -0.4}, "Rh 4d": {"electrons_per_atom": 8.2, "centre_eV": -3.41, "lower_mark_eV": -5.1, "upper_mark_eV": -1.5}}, "states_at_the_fermi_level_per_eV_per_atom": 0.46, "mean_states_per_eV_per_atom_in_ranges_from_the_fermi_level": {"−1.5 to 0 eV": 0.95, "−0.3 to 0 eV": 0.65, "0 to 0.3 eV": 0.58, "0 to 1.5 eV": 1.2}, "shares_at_the_fermi_level_percent": {"V 3d": 68, "Rh 4d": 20, "the rest": 12}, "states_at_the_fermi_level_per_eV_per_atom_of_its_element": {"V 3d": 0.62, "Rh 4d": 0.19}}, "structure": {"cell": {"a": 5.744, "b": 6.7, "c": 2.793}, "sites": [["V", "4g", 0.2054, 0, 0], ["Rh", "4j", 0, 0.2836, 0.5]], "relaxed_in": "r²SCAN", "starting_structure": "a calculated one from the Materials Project"}, "ground_state": {"method": "r²SCAN", "program": "our DFT code", "energy_above_hull_meV_per_atom": 0, "magnetic_order": "antiferromagnetic", "kind_of_order_is_decided_in_this_method": false}, "notes_on_the_results": {"notes": ["Within 1.5 eV of the Fermi level the density of states, per eV and atom and averaged over about 0.1 eV, is highest (1.77) at +0.95 eV. Within 1.5 eV of the Fermi level it is lowest (0.46) at the Fermi level.", "The remaining notes are on the crystal's structure and ground state.", "The magnetic order is undecided, since the lowest states are too close to rank with confidence. DFT often gives a metal weak moments that the real one lacks, so this one's may not be real."]}, "run_times": {"this_property": ["Our DFT code, r²SCAN single point with density of states (4 atoms, 832 k-points, 5,175-point k-mesh for the density of states, spin-polarised): 30 s on 16 vCPUs (AMD EPYC)."]}}